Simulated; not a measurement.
{"formula": "PbS3", "space_group": "P2_1/m", "property": "phonon spectrum", "method": {"name": "harmonic phonons by finite displacements in r²SCAN+rVV10", "program": "Our DFT code for the forces and phonopy 4.13 for the interpolation, with our own scripts for the force constants and sums", "known_error": "In our tests of r²SCAN, 11 of 136 crystals with a measured structure had an imaginary mode, and in 7 crystals whose lowest mode was at 20i to 73i cm⁻¹, VASP's lay within 9 cm⁻¹ of it."}, "notes": ["The LO–TO splitting is from Born charges and ε∞ found by perturbation theory in our DFT code with r²SCAN.", "The zone's boundary is listed only where a wave doubles the cell.", "The dispersion's lines are in the reciprocal axes of the conventional cell, and run from Γ up to the wave that doubles the primitive cell. A point with * is interpolated, which is least sure for the lowest branches, and can make a real mode imaginary. At ζ = 0 the longitudinal modes have their shift for that direction. On a superlattice under 10 Å across, a low mode with * can be off by half or more, as one was in our test of HfVGe. Here the interpolation may well make the lowest modes too soft.", "A negative frequency is an imaginary one.", "Wavevectors q are in the reciprocal axes of the conventional cell.", "The vibrations are calculated without spin–orbit coupling, which can shift them with such heavy atoms.", "The remaining notes are on the crystal's structure and ground state.", "Without spin–orbit coupling, the gap in r²SCAN+rVV10 of a compound of Pb, Bi or Po can be far wider than the real one, as it is in PbTe and Bi₂Te₃."], "caution": "Some of these results are doubtful; see the notes after them.", "values": {"has_imaginary_modes": true, "most_imaginary_frequency_cm-1": -21, "most_imaginary_at": "q = (1/5, 1/5, 1/5)", "highest_frequency_cm-1": 713, "optical_frequencies_at_gamma_cm-1": [35, 41, 45, 46, 47, 62, 81, 88, 103, 191, 194, 195, 210, 219, 232, 241, 249, 261, 300, 659, 712], "frequencies_at_zone_boundary_cm-1": {"q = (0, 0, 1/2)": [16, 25, 29, 30, 31, 43, 47, 49, 59, 80, 80, 104, 190, 193, 197, 210, 221, 232, 241, 250, 277, 302, 666, 711], "q = (1/2, 0, 0)": [32, 35, 37, 43, 44, 46, 50, 55, 86, 90, 96, 186, 194, 206, 210, 215, 228, 228, 233, 265, 266, 299, 658, 713], "q = (0, 1/2, 1/2)": [33, 33, 48, 48, 70, 70, 79, 79, 81, 81, 86, 86, 201, 201, 202, 202, 227, 227, 249, 249, 281, 281, 680, 680], "q = (0, 1/2, 0)": [33, 33, 41, 41, 74, 74, 78, 78, 82, 82, 93, 93, 198, 198, 203, 203, 227, 227, 247, 247, 281, 281, 680, 680], "q = (1/2, 0, 1/2)": [34, 35, 36, 40, 44, 48, 49, 58, 83, 89, 96, 182, 195, 207, 210, 214, 229, 230, 233, 265, 266, 303, 662, 711], "q = (1/2, 1/2, 1/2)": [40, 40, 62, 62, 74, 74, 77, 77, 81, 81, 99, 99, 201, 201, 208, 208, 213, 213, 273, 273, 284, 284, 680, 680], "q = (1/2, 1/2, 0)": [44, 44, 65, 65, 74, 74, 75, 75, 88, 88, 93, 93, 200, 200, 207, 207, 212, 212, 272, 272, 284, 284, 680, 680]}, "dispersion_cm-1": {"(ζ, 0, 0)": {"ζ = 0": [0, 0, 0, 35, 41, 45, 46, 47, 62, 81, 88, 188, 194, 195, 210, 214, 219, 232, 241, 249, 263, 300, 659, 712], "ζ = 1/8*": [-10, 12, 24, 39, 44, 46, 47, 49, 63, 82, 89, 188, 194, 197, 209, 216, 219, 233, 241, 250, 263, 300, 659, 712], "ζ = 1/4*": [8, 23, 36, 40, 46, 48, 50, 55, 70, 84, 92, 188, 194, 201, 208, 218, 220, 233, 238, 253, 265, 300, 659, 713], "ζ = 3/8*": [24, 31, 38, 41, 45, 50, 50, 56, 81, 89, 95, 186, 194, 205, 208, 216, 224, 233, 234, 259, 267, 299, 659, 713], "ζ = 1/2": [32, 35, 37, 43, 44, 46, 50, 55, 86, 90, 96, 186, 194, 206, 210, 215, 228, 228, 233, 265, 266, 299, 658, 713]}, "(0, ζ, 0)": {"ζ = 0": [0, 0, 0, 35, 41, 46, 46, 47, 62, 81, 88, 103, 191, 194, 210, 219, 231, 232, 241, 249, 261, 300, 659, 712], "ζ = 1/8*": [8, 18, 31, 34, 38, 45, 55, 55, 58, 80, 95, 116, 169, 196, 223, 227, 230, 235, 238, 246, 256, 298, 660, 710], "ζ = 1/4*": [15, 31, 34, 37, 47, 51, 54, 70, 72, 77, 106, 139, 146, 198, 216, 230, 233, 236, 243, 244, 253, 292, 663, 702], "ζ = 3/8*": [22, 32, 34, 54, 56, 60, 69, 75, 78, 84, 105, 111, 176, 199, 204, 219, 229, 232, 242, 247, 271, 286, 670, 692], "ζ = 1/2": [33, 33, 41, 41, 74, 74, 78, 78, 82, 82, 93, 93, 198, 198, 203, 203, 227, 227, 247, 247, 281, 281, 680, 680]}, "(0, 0, ζ)": {"ζ = 0": [0, 0, 0, 36, 41, 45, 46, 47, 63, 81, 88, 104, 191, 194, 195, 210, 219, 232, 241, 249, 275, 300, 665, 712], "ζ = 1/8*": [5, 9, 11, 35, 41, 43, 46, 48, 63, 81, 86, 104, 191, 194, 195, 210, 219, 232, 241, 249, 276, 300, 665, 712], "ζ = 1/4*": [10, 17, 20, 33, 38, 42, 47, 49, 61, 80, 84, 104, 190, 194, 196, 210, 220, 232, 241, 249, 276, 301, 666, 712], "ζ = 3/8*": [14, 23, 27, 31, 33, 42, 47, 49, 60, 80, 81, 104, 190, 193, 197, 210, 220, 232, 241, 249, 276, 302, 666, 711], "ζ = 1/2": [16, 25, 29, 30, 31, 43, 47, 49, 59, 80, 80, 104, 190, 193, 197, 210, 221, 232, 241, 250, 277, 302, 666, 711]}}, "density_of_states": {"bin_width_cm-1": 40, "percent_of_modes": [11, 24, 11, 2, 8, 19, 11, 4, 0, 0, 0, 0, 0, 0, 0, 0, 4, 4], "percent_imaginary": 0.8}, "mean_frequency_cm-1": null, "zero_point_energy_meV_per_atom": null, "vibrational_entropy_J_per_K_mol_atoms": null, "isochoric_heat_capacity_J_per_K_mol_atoms": null}, "structure": {"cell": {"a": 5.619, "b": 4.015, "c": 9.341, "beta": 105.21}, "sites": [["Pb", "2e", 0.1986, 0.25, 0.3607], ["S", "2e", 0.3483, 0.25, 0.861], ["S", "2e", 0.6947, 0.25, 0.9429], ["S", "2e", 0.7241, 0.25, 0.4414]], "relaxed_in": "r²SCAN+rVV10", "starting_structure": "a calculated one from the Alexandria database"}, "ground_state": {"method": "r²SCAN+rVV10", "program": "our DFT code", "energy_above_hull_meV_per_atom": 84, "magnetic_order": "none"}, "notes_on_the_results": {"notes": ["The force constants are from frozen waves at 8 distinct wavevectors, on a superlattice that is at least 8 Å across. One more wave was calculated, where the interpolation was imaginary.", "There are imaginary modes at 1 of the 9 wavevectors that were calculated. The lowest calculated mode is 21i cm⁻¹ at q = (1/5, 1/5, 1/5). It has 71% of its kinetic energy on S and 29% on Pb. S moves furthest. So the crystal would probably distort at 0 K, unless zero-point motion prevents it. Heat can make such a structure stable, which harmonic phonons can't show.", "The optical frequencies at Γ are without the shift of the longitudinal modes, which takes none above the highest.", "The sums over the modes don't count as values, since they need every mode to be real. With every imaginary mode, which is 0.8% of all, taken as a real one of the same size, the sums over the zone give a mean frequency of 186 cm⁻¹, a zero-point energy of 34.6 meV per atom, and at 298 K an entropy of 39.0 and a heat capacity of 22.6 J/(K·mol of atoms). The lowest gap in the spectrum runs from 303 to 658 cm⁻¹."]}, "run_times": {"this_property": ["Our DFT code, r²SCAN+rVV10 single point, 78 runs: from 7 s (8 atoms, 288 k-points) to 85 s (40 atoms, 64 k-points) on 16 vCPUs (AMD EPYC), summing to 36 min.", "Our DFT code, r²SCAN DFPT permittivity and Born charges with their ground state (8 atoms, 180 k-points, further k-points of its own for the field's response): 80 s on 16 vCPUs (AMD EPYC).", "phonopy, phonon spectrum and thermal properties from given force constants (8 atoms): 2 s on 4 vCPUs (AMD EPYC).", "phonopy, phonon density of states from given force constants (8 atoms): 2 s on 4 vCPUs (AMD EPYC).", "phonopy, phonon dispersion from given force constants (8 atoms): 2 s on 4 vCPUs (AMD EPYC).", "Together these used 10 vCPU-hours."]}}